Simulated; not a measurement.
{"formula": "ReBr4", "space_group": "C2/m", "property": "Bader charges", "method": {"name": "r²SCAN+rVV10, with Bader's analysis of the density", "program": "our DFT code", "known_error": "In our tests on over 100 crystals, our DFT code's and VASP's mean charges of an element differed by 0.01 e in the median, and by about 0.3 e at most, in perchlorates, where our DFT code's match a calculation with all the electrons."}, "notes": ["Sites are numbered by element in the order of the structure's list, and are given only where an element's atoms differ by 0.05 e or more.", "A Bader charge is not an oxidation state: in a salt it's usually smaller, and in an alloy it also counts how the atoms share the space.", "Our own script averages the atoms' charges, and gives any maximum of the density on a bond between two like atoms of a non-metal or metalloid to those atoms.", "The values leave out spin–orbit coupling.", "The remaining notes are on the crystal's structure and ground state.", "Without a U, the gap in r²SCAN+rVV10 of a compound with moments on an open d shell can be several times too narrow.", "With spin–orbit coupling a gap in r²SCAN+rVV10 is usually too narrow, so it needn't be nearer the real one than the gap without.", "The magnetic orders were compared without spin–orbit coupling, which is strong on Re, and can change which is lowest.", "r²SCAN+rVV10 can choose the wrong magnetic order, or give one to a crystal that really has none."], "caution": "The crystal's structure or ground state is in some doubt; see the notes after the results.", "structure": {"cell": {"a": 12.274, "b": 6.754, "c": 8.474, "beta": 130.45}, "sites": [["Re", "4g", 0, 0.2046, 0], ["Br", "4i", 0.2191, 0, 0.186], ["Br", "4i", 0.3189, 0, 0.845], ["Br", "8j", 0.0221, 0.2373, 0.3079]], "relaxed_in": "r²SCAN+rVV10", "starting_structure": "a calculated one, made by putting other elements into a structure from the Materials Project or the Crystallography Open Database and relaxing it with the learned potential PET-OMat"}, "values": {"mean_charges_e": {"Re": 1.31, "Br": -0.33}, "charges_of_unlike_sites_e": {"Br1": -0.23, "Br2": -0.35, "Br3": -0.36}, "mean_basin_volumes_Å3": {"Re": 14.4, "Br": 29.8}}, "ground_state": {"method": "r²SCAN+rVV10", "program": "our DFT code", "energy_above_hull_meV_per_atom": 14, "magnetic_order": "antiferromagnetic"}, "notes_on_the_results": {"notes": ["The remaining notes are on the crystal's structure and ground state.", "The crystal lies 14 meV per atom above another structure of this formula, one built by analogy with a form of ReCl₄, in space group P2/c."]}, "run_times": {"this_property": ["Our DFT code, r²SCAN+rVV10 single point with Bader charges (10 atoms, 192 k-points, spin-polarised): 1.7 min on 16 vCPUs (Intel Xeon)."]}}